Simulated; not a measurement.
{"subject": "Diffusion of one Cu adatom on Rh(111) with a quarter monolayer of O", "series": ["Adatoms on Rh(111) with a quarter monolayer of O, in which the adatom changes", "Cu adatoms on Rh(111), with a quarter monolayer of an adsorbate, in which the adsorbate changes"], "substrate": "The cell has Rh₆₄O₄ and one adatom, in 10.69 × 10.69 Å at 60°, and is 23.3 Å high. It was cut from the fcc crystal (a = 3.780 Å in PBEsol), with close-packed rows along x, and its lowest 32 atoms are held. The added element's arrangement is a chosen model, p(2×2) and begun in the fcc hollows, and wasn't compared with others, such as mixed, clustered or misfitted ones. The clean slab was relaxed in each semilocal method, also from one random shake, which found nothing lower by over 0.02 eV. No other reconstruction was tried, whatever the real face does.", "method": {"PBEsol": "Plane-wave PAW in the DFT code, with a cutoff of 510 eV (the middle of a smooth one), 3 × 3 k-points centred on Γ, Gaussian smearing of 0.15 eV extrapolated to zero, and a dipole correction. Sites and saddles were run without spin, unless a test of each found a lower magnetic state. Each site and saddle is converged to 0.03 eV/Å on DFT's own forces, and each saddle's DFT curvature along its path is negative or nearly zero, unless a doubt says otherwise. Forces had an SCF tolerance of 1e-6 eV an atom, which is looser than the default. Each energy had the default, and the program's search for lower electronic states. In a magnetic slab that search keeps the order of the slab's moments.", "r²SCAN+rVV10": "Converged in the same way at its own lattice constant (+0.2%), with a cutoff of 570 eV. PBEsol's points didn't give its barriers, so it had a search of its own, from those paths.", "RPBE": "Converged in the same way at its own lattice constant (+1.9%), with a cutoff of 510 eV. Its points began at PBEsol's, and it had no search of its own for other sites or paths.", "search": "The learned potential PET-MAD-S v1.6.0, corrected to this case's 150 PBEsol points, proposed the structures. From 9 unlike places it found 36 sites and traced 204 paths between sites. Exchange with the surface's atoms isn't covered. Every energy here is DFT's, but which sites a saddle joins, and the stability of each point in other directions, rest on that corrected potential.", "left_out": "The energies have no zero-point or thermal part, and no spin–orbit coupling. The cell is neutral, and the surface has no defects but those named."}, "known_errors": ["No measurement on a strained, capped, alloyed or partly covered metal was compared. Against 87 measured barriers on flat faces, mostly of metals, r²SCAN+rVV10's median error is 26% (0.08 eV), more often too high than too low, which misses our mark of 20%. Between cases that share an adatom or a substrate and differ by over 0.1 eV, it has the right order in 169 of 186 pairs, with a mean error of 47% of the mean difference. The measurements have errors too, and those of different laboratories sometimes differ severalfold. On the 67 that all three have, the median errors are 25% in r²SCAN+rVV10, 26% in PBEsol and 19% in RPBE.", "Against 26 measured adsorption energies of metal atoms, nearly all on metals, r²SCAN+rVV10's median error is 26% (0.53 eV; always guessing the measured median gives 15%), and it binds too strongly in 21. That misses our mark of 10%.", "A harder search from other starts, begun on another potential, was made for 24 random cases of this sort. It changed none of 31 barriers by over 0.03 eV, and 2 more had a value in only one of the searches. Rearranged structures are only met by chance, and it met one over 0.1 eV below the usual search's lowest in 1 of those cases. In one its lowest site was 1.6 eV (20%) higher.", "In 15 random cases on flat metals, two more layers with a finer k-mesh and more vacuum changed barriers by a mean of 0.01 eV (2% of their mean size) and at most 0.03 eV, and adsorption energies by a mean of 0.04 eV (1% or less of their mean size) and at most 0.14 eV. In 1 case the larger cell gave no barrier. In one more the two cells' lowest sites were unlike structures, 2.8 eV apart.", "In 11 random cases on flat metals, a wider cell changed barriers by a mean of 0.01 eV (3% of their mean size) and at most 0.07 eV, and adsorption energies by a mean of 0.04 eV (1% of their mean size) and at most 0.11 eV. In one more the two cells' lowest sites were unlike structures, 1.1 eV apart."], "meanings": "An adsorption energy is from the clean slab and the free atom, and is negative where the atom binds. A barrier for hopping is the highest saddle on the lowest route that was found from the adatom's lowest site to a copy of it, less that site's energy. A structure counts as rearranged, and not as a site, if an atom of the slab has left its place, or if the adatom lies over 2 Å below where it would touch the slab from above (by covalent radii). The capping O isn't counted in that height, so a site may lie between the caps or under them. At a site the O may have moved to the next hollow, but not off the slab.", "doubts": ["Some of these results are doubtful; see the notes after them."], "energies_eV": {"barrier for hopping, in the easiest direction": {"PBEsol": 0.496, "r²SCAN+rVV10": 0.489, "RPBE": 0.414}, "adsorption energy": {"PBEsol": -3.217, "r²SCAN+rVV10": -3.188, "RPBE": -2.394}}, "agreement_between_methods": ["The barrier for hopping spans 0.082 eV among these 3 methods, or 18% of their mean size.", "The adsorption energy spans 0.823 eV among these 3 methods, or 28% of their mean size.", "They agree on the sign of each energy that more than one of them gives."], "rates_per_second": {"about": "At 25, 100, 250 and 400 °C, for crossing one copy of that saddle from the site that its barrier counts from, by transition-state theory with no tunnelling or recrossing. The prefactors haven't been checked against measurements, and an error of 0.1 eV in a barrier changes a rate 49-fold at 25 °C and 5.6-fold at 400 °C.", "hopping, in the easiest direction": {"prefactor": "6.2e12, 7.8e12, 1.1e13, 1.4e13 (assumed to be kT/h, so these rates may be tenfold off or more)", "PBEsol": "2.6e4, 1.6e6, 1.8e8, 2.7e9", "r²SCAN+rVV10": "3.4e4, 1.9e6, 2.1e8, 3.1e9", "RPBE": "6.2e5, 2.0e7, 1.1e9, 1.1e10", "fastest_over_slowest": "24, 13, 6.2, 4.1"}}, "routes_in_PBEsol": {"barrier for hopping, in the easiest direction": "Routes of this height span the whole plane. On the corrected potential one of them has 10 moves, of 1.0, 0.3, 0.3, 1.0, 0.1, 0.2, 1.4, 1.4, 0.2 and 0.1 Å, and advances by (-2.7, -4.6) Å. A move of under 0.3 Å is the surface's own rearrangement, such as a dimer's flip. At its highest saddle it is mostly the surface's atoms that move."}, "sites_and_saddles_in_PBEsol": {"lowest site": {"nearest_neighbours_A": "1 Rh at 2.42, 1 Rh at 2.47, 1 Rh at 2.56", "height_over_the_clean_slab's_outermost_atom_A": 0.67, "most_displaced_atom_of_the_slab": "O, by 1.53 Å, with its neighbours 2 Rh at 1.97, 1 Rh at 1.98 Å", "adatom's_Bader_charge_e": 0.25, "adatom's_Hirshfeld_moment_muB": 0.0, "change_in_the_work_function_eV": -0.51, "atoms_around_the_adatom_A": "Cu 0.00 0.00 0.00; Rh 1.33 -0.49 -1.96; Rh -1.41 -0.59 -1.93; Rh -0.03 1.80 -1.82; O -1.41 2.56 -0.61; Rh -0.07 -2.81 -1.83; Rh 2.61 1.78 -1.86; Rh -2.74 1.79 -1.87; O 1.30 -3.60 -0.64"}, "saddle of the hop": {"energy_over_the_lowest_site_eV": 0.496, "nearest_neighbours_A": "1 Rh at 2.42, 1 Rh at 2.46, 1 Rh at 2.56", "height_over_the_clean_slab's_outermost_atom_A": 0.68, "most_displaced_atom_of_the_slab": "O, by 1.51 Å, with its neighbours 2 Rh at 1.97, 1 Rh at 1.98 Å", "adatom's_Bader_charge_e": 0.26, "adatom's_Hirshfeld_moment_muB": 0.0, "change_in_the_work_function_eV": -0.47, "adatom's_rough_share_of_the_motion_along_the_path": 0.0, "atoms_around_the_adatom_A": "Cu 0.00 0.00 0.00; Rh 1.33 -0.50 -1.97; Rh -1.40 -0.57 -1.94; Rh -0.04 1.79 -1.83; O -1.41 2.57 -0.62; Rh -0.08 -2.82 -1.85; Rh 2.61 1.77 -1.86; Rh -2.75 1.80 -1.87; O 1.30 -3.60 -0.66"}, "other site 1": {"energy_over_the_lowest_site_eV": 0.028, "nearest_neighbours_A": "1 Rh at 2.42, 1 Rh at 2.47, 1 Rh at 2.55", "height_over_the_clean_slab's_outermost_atom_A": 0.68, "most_displaced_atom_of_the_slab": "O, by 1.52 Å, with its neighbours 2 Rh at 1.97, 1 Rh at 1.98 Å", "adatom's_Bader_charge_e": 0.26, "adatom's_Hirshfeld_moment_muB": 0.0, "change_in_the_work_function_eV": -0.51, "atoms_around_the_adatom_A": "Cu 0.00 0.00 0.00; Rh 1.30 -0.53 -1.98; Rh -1.40 -0.60 -1.95; Rh -0.06 1.76 -1.84; O -1.44 2.54 -0.63; Rh -0.11 -2.86 -1.85; Rh 2.58 1.74 -1.87; Rh -2.78 1.75 -1.87; O 1.27 -3.63 -0.67"}, "other site 2": {"energy_over_the_lowest_site_eV": 0.049, "nearest_neighbours_A": "1 Rh at 2.43, 2 Rh at 2.50", "height_over_the_clean_slab's_outermost_atom_A": 0.71, "most_displaced_atom_of_the_slab": "O, by 1.51 Å, with its neighbours 3 Rh at 1.97 Å", "adatom's_Bader_charge_e": 0.26, "adatom's_Hirshfeld_moment_muB": 0.0, "change_in_the_work_function_eV": -0.54, "atoms_around_the_adatom_A": "Cu 0.00 0.00 0.00; Rh -1.18 0.68 -2.01; Rh 1.49 0.69 -1.88; Rh 0.15 -1.64 -1.88; O 2.85 1.49 -0.66; O 0.13 -3.21 -0.66; Rh 0.11 2.98 -1.98; Rh -2.53 -1.59 -1.98; Rh 2.83 -1.63 -1.99; Rh 0.16 -0.09 -4.09"}, "other site 3": {"energy_over_the_lowest_site_eV": 0.034, "nearest_neighbours_A": "1 Rh at 2.43, 1 Rh at 2.46, 1 Rh at 2.56", "height_over_the_clean_slab's_outermost_atom_A": 0.67, "most_displaced_atom_of_the_slab": "O, by 1.54 Å, with its neighbours 2 Rh at 1.97, 1 Rh at 1.98 Å", "adatom's_Bader_charge_e": 0.25, "adatom's_Hirshfeld_moment_muB": 0.0, "change_in_the_work_function_eV": -0.51, "atoms_around_the_adatom_A": "Cu 0.00 0.00 0.00; Rh 1.34 -0.48 -1.96; Rh -1.41 -0.58 -1.93; Rh -0.02 1.80 -1.82; O -1.39 2.58 -0.61; Rh -0.06 -2.82 -1.83; Rh 2.63 1.78 -1.86; Rh -2.73 1.80 -1.86; O 1.28 -3.61 -0.63"}}, "in_the_other_searches": {"r²SCAN+rVV10": {"lowest site": {"nearest_neighbours_A": "1 Rh at 2.43, 1 Rh at 2.48, 1 Rh at 2.55", "size_of_the_adatom's_moment_muB": 0.05}, "saddle of the easiest hop": {"nearest_neighbours_A": "1 Rh at 2.46, 2 Rh at 2.49", "size_of_the_adatom's_moment_muB": 0.05}}}, "clean_surface": {"work_function_eV": {"PBEsol": 5.74, "r²SCAN+rVV10": 5.75, "RPBE": 5.51}, "top_layer's_d_band_centre_from_the_Fermi_level_eV": {"PBEsol": {"Rh": -1.96}}, "largest_Hirshfeld_moment_of_an_atom_muB": {"PBEsol": 0.0, "r²SCAN+rVV10": 0.57, "RPBE": 0.0}}, "free_atom": {"moment_muB": {"PBEsol": 1.0, "r²SCAN+rVV10": 1.0, "RPBE": 1.0}}, "notes_on_the_results": {"doubts": ["The search in PBEsol stopped at its limit of paths or time, with rival routes untraced, so a barrier may be too high, and the direction that is called the easiest is only the easiest that was found.", "For the lowest site, the program warned in r²SCAN+rVV10 that it couldn't confirm the electronic state as the lowest.", "The clean slab is magnetic in r²SCAN+rVV10 (up to 0.57 μB on an atom), but not in PBEsol and RPBE. That magnetism may be an error of the functional, which its values then carry."]}, "run_times": ["r²SCAN+rVV10 relaxation of a bulk metal in the DFT code (1 atoms): 9 s on 8 vCPUs (AMD EPYC).", "r²SCAN+rVV10 relaxation of a clean slab (68 atoms): 1,748 s on 16 vCPUs (AMD EPYC).", "PBEsol relaxation of a bulk metal in the DFT code (1 atoms): 8 s on 8 vCPUs (AMD EPYC).", "PBEsol relaxation of a clean slab, 2 runs (68 atoms): 81 to 384 s each on 16 vCPUs (AMD EPYC, Intel Xeon).", "search for sites and paths on the learned potential PET-MAD-S v1.6.0 (69 atoms): 2,346 s on 8 vCPUs (AMD EPYC).", "PBEsol single points that steer the search in the DFT code, 30 runs (69 atoms): 47 to 554 s each on 16 vCPUs (AMD EPYC, AMD EPYC 9755, AMD EPYC 9R45, Intel Xeon, Intel Xeon 6975P-C, Intel Xeon Platinum 8488C).", "search for sites and paths on the learned potential PET-MAD-S v1.6.0, corrected to the DFT points so far, 16 runs (69 atoms): 1,654 to 17,697 s each on 16 vCPUs (AMD EPYC, Intel Xeon).", "PBEsol points that settle a minimum, and its search for lower states, in the DFT code, 8 runs (69 atoms): 289 to 1,339 s each on 16 vCPUs (AMD EPYC, AMD EPYC 9755, Intel Xeon, Intel Xeon 6975P-C).", "PBEsol points that settle a saddle, and its search for lower states, in the DFT code, 8 runs (69 atoms): 395 to 1,577 s each on 16 vCPUs (AMD EPYC, Intel Xeon, Intel Xeon 6975P-C).", "PBEsol single point of a clean slab, with the search for lower states, in the DFT code (68 atoms): 627 s on 16 vCPUs (Intel Xeon).", "PBEsol states of a free atom in the DFT code (1 atoms): 11 s on 8 vCPUs (AMD EPYC).", "r²SCAN+rVV10 single point of a clean slab, with the search for lower states, in the DFT code (68 atoms): 1,081 s on 16 vCPUs (AMD EPYC).", "r²SCAN+rVV10 states of a free atom in the DFT code (1 atoms): 40 s on 8 vCPUs (AMD EPYC).", "r²SCAN+rVV10 points that settle a minimum, and its search for lower states, in the DFT code, 3 runs (69 atoms): 1,799 to 5,198 s each on 16 vCPUs (AMD EPYC, Intel Xeon).", "r²SCAN+rVV10 points that settle a saddle, and its search for lower states, in the DFT code, 2 runs (69 atoms): 1,203 to 6,257 s each on 16 vCPUs (AMD EPYC, Intel Xeon).", "r²SCAN+rVV10 single points that steer the search in the DFT code, 45 runs (69 atoms): 15 to 31 s each on one H100.", "r²SCAN+rVV10 points that settle a saddle, and its search for lower states, in the DFT code, 3 runs (69 atoms): 70 to 93 s each on one H100.", "r²SCAN+rVV10 points that settle a minimum, and its search for lower states, in the DFT code (69 atoms): 56 s on one H100.", "RPBE relaxation of a bulk metal in the DFT code (1 atoms): 8 s on 8 vCPUs (AMD EPYC).", "RPBE relaxation of a clean slab, 2 runs (68 atoms): 57 to 331 s each on 16 vCPUs (AMD EPYC).", "RPBE single point of a clean slab, with the search for lower states, in the DFT code (68 atoms): 324 s on 16 vCPUs (AMD EPYC).", "RPBE states of a free atom in the DFT code (1 atoms): 12 s on 8 vCPUs (AMD EPYC).", "RPBE points that settle a minimum, and its search for lower states, in the DFT code, 3 runs (69 atoms): 591 to 1,017 s each on 16 vCPUs (AMD EPYC, Intel Xeon).", "RPBE points that settle a saddle, and its search for lower states, in the DFT code, 2 runs (69 atoms): 640 s each on 16 vCPUs (AMD EPYC, Intel Xeon)."]}